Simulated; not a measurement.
{"formula": "Y4GeSi3", "space_group": "Pmm2", "property": "optical response and colour of a metal", "method": {"name": "r²SCAN", "program": "dft", "known_error": "In our tests on 21 metals, its reflectance near 633 nm missed the measured one by 4 percentage points in the median, but by 19 to 28 in copper, TiN and AuAl₂, and in an earlier test by 38 in VN."}, "notes": ["The spectrum is that of independent particles, without local fields or spin–orbit coupling. The free electrons' damping isn't calculated, but taken as 0.1 eV. The transitions between bands are smeared by 0.1 eV, and their lifetimes, which would smooth peaks and dips, are left out.", "A reflectance is a flat surface's at normal incidence, and the colour is that of its mirror reflection in daylight. They and ε are means over polarisations. The film is free-standing and has that mean ε, and the sunlight is AM1.5G. The sphere is far smaller than the wavelength, and a value for a range is a mean over photon energy. The dip is the lowest clear local minimum from 390 to 750 nm, and its place is only rough.", "The lowest plasmon is taken as the first energy at which ε₁ rises through zero with an ε₂ under 2, or under 5 if that zero is sharp. The strongest peak of energy loss can lie far higher. Over 8 eV ε₁ often grazes zero, so the plasmon can be many eV wide, and another zero could have counted. Its energy hasn't been tested against measurement."], "structure": {"cell": {"a": 3.865, "b": 4.291, "c": 10.597}, "sites": [["Y", "1a", 0, 0, 0], ["Y", "1b", 0, 0.5, 0.497], ["Y", "1c", 0.5, 0, 0.2782], ["Y", "1d", 0.5, 0.5, 0.7791], ["Ge", "1a", 0, 0, 0.718], ["Si", "1b", 0, 0.5, 0.2137], ["Si", "1c", 0.5, 0, 0.558], ["Si", "1d", 0.5, 0.5, 0.0622]], "relaxed_in": "r²SCAN", "starting_structure": "a guess, made by putting other elements into another crystal's structure, and relaxing or resizing it with learned potentials"}, "values": {"unscreened_plasma_energy_of_free_electrons_eV": 3.75, "least_unscreened_plasma_energy_over_polarisations_eV": 1.94, "polarisation_of_plasmon_and_onset": "along a", "lowest_plasmon_eV": 14.94, "interband_onset_eV": null, "reflectance_percent": {"450 nm": 45, "550 nm": 40, "633 nm": 42, "650 nm": 42}, "permittivity_at_633_nm": {"ε1": 6.4, "ε2": 14}, "dip_in_reflectance": {"wavelength_nm": 720, "reflectance_percent": 40}, "interband_ε2": {"0.5 eV": 10, "0.75 eV": 23, "1 eV": 19, "1.25 eV": 14, "1.5 eV": 13, "2 eV": 13, "3 eV": 15, "5 eV": 8.7}, "colour_CIELAB": {"L*": 70, "a*": 2, "b*": -4, "C*": 4}, "sunlight_absorbed_by_an_opaque_piece_percent": 52, "daylight_through_a_10_nm_film_percent": 33, "width_of_hyperbolic_range_eV": 0.43, "absorption_of_a_small_sphere_in_water_um2_per_um3": {"400 to 700 nm": 12, "700 to 1350 nm": 7.5}, "mean_interband_ε2_from_800_to_2500_nm": 17}, "ground_state": {"method": "r²SCAN", "program": "dft", "energy_above_hull_meV_per_atom": 5, "magnetic_order": "none"}, "notes_on_the_results": {"notes": ["The free electrons' plasma energy is 3.75 eV (5.5 along a, 1.9 along b and 2.8 along c). The plasmon is given for light polarised along a, where the crystal conducts best. That polarisation's ε₁ first rises through zero at 1.52 eV, but with an ε₂ of 11 that is too damped to count as a plasmon. The lowest zero that is sharp, or has little loss, is the plasmon at 14.94 eV.", "Up to 8 eV, the mean ε₂ of the transitions between bands has local peaks of 24 at 0.8 eV and 16 at 2.9 eV. For light polarised along a, the ε₂ of the transitions between bands is already over 1 at 0.3 eV, the lowest energy that is looked at, so no onset is given. A clear window, in which it stays under 1 just above the plasmon, is looked for only where the plasmon lies under 5 eV.", "At 633 nm, depending on the polarisation, it reflects 39% along a, 48% along b and 40% along c, a contrast of 10 points by the unrounded values.", "The absorption of a small sphere of it in water has no strong, clear peak between 0.5 and 5 eV, but rises to 54 μm² per μm³ by 5 eV. The sphere's plasmon needs ε₁ near −3.5 and a small ε₂.", "From 0.49 eV to 0.92 eV the crystal is hyperbolic: ε₁ is negative for one polarisation and positive for another, and in both larger in size than ε₂. The loss matters least at 0.72 eV, where ε is −37 + 14i along a, 18 + 9.9i along b and 25 + 52i along c. Its lower end is set by the positive ε₁, and just beyond it ε is 9.0 + 9.4i along b. Its upper end is set by the negative ε₁, and just beyond it ε is −13 + 14i along a."]}, "run_times": {"this_property": ["r²SCAN single point with independent-particle optics (8 atoms, 336 k-points, 168-point k-mesh for the optics, 107 bands, k·p interpolation between the k-points): 97 s on 4 vCPUs (AMD EPYC)."]}}